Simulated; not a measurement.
{"formula": "C14H17FO4", "space_group": "P-1", "property": "band gap", "method": {"name": "HSE06, without phonons or spin–orbit coupling, but for the values that name the coupling", "program": "dft", "known_error": "In our tests on crystals of molecules or rare-gas atoms, HSE06's gap was 2 to 4.6 eV narrower than our G₀W₀'s and 3.8 narrower than one measured band gap, though 0.3 above one edge of absorption."}, "notes": ["Coordinates of k are in the reciprocal axes of the conventional cell."], "structure": {"cell": {"a": 7.084, "b": 7.798, "c": 11.633, "alpha": 88.36, "beta": 77.19, "gamma": 73.85}, "sites": [["C", "2i", 0.038, 0.2279, 0.2914], ["C", "2i", 0.0387, 0.5884, 0.7127], ["C", "2i", 0.0752, 0.8763, 0.7373], ["C", "2i", 0.1574, 0.1681, 0.9877], ["C", "2i", 0.221, 0.5088, 0.7452], ["C", "2i", 0.2533, 0.8073, 0.7731], ["C", "2i", 0.2732, 0.2601, 0.5355], ["C", "2i", 0.2875, 0.2916, 0.9675], ["C", "2i", 0.302, 0.3088, 0.7456], ["C", "2i", 0.3221, 0.6219, 0.7802], ["C", "2i", 0.3907, 0.7347, 0.4339], ["C", "2i", 0.4132, 0.2199, 0.6216], ["C", "2i", 0.4265, 0.6255, 0.1679], ["C", "2i", 0.4262, 0.2604, 0.8408], ["H", "2i", 0.0466, 0.4972, 0.3091], ["H", "2i", 0.0925, 0.8645, 0.0271], ["H", "2i", 0.1808, 0.166, 0.3143], ["H", "2i", 0.1334, 0.2239, 0.5692], ["H", "2i", 0.1724, 0.2552, 0.7714], ["H", "2i", 0.1948, 0.4302, 0.9797], ["H", "2i", 0.2344, 0.4013, 0.5142], ["H", "2i", 0.2671, 0.8044, 0.3932], ["H", "2i", 0.3069, 0.6682, 0.2467], ["H", "2i", 0.3503, 0.1833, 0.4532], ["H", "2i", 0.3368, 0.8922, 0.7979], ["H", "2i", 0.3452, 0.7744, 0.5274], ["H", "2i", 0.3592, 0.6438, 0.091], ["H", "2i", 0.3838, 0.2647, 0.0313], ["H", "2i", 0.3833, 0.9545, 0.1174], ["H", "2i", 0.4095, 0.5909, 0.4281], ["H", "2i", 0.4495, 0.0761, 0.6354], ["O", "2i", 0.0207, 0.7684, 0.0363], ["O", "2i", 0.2158, 0.0133, 0.0198], ["O", "2i", 0.4617, 0.9207, 0.178], ["O", "2i", 0.4842, 0.5632, 0.8299], ["F", "2i", 0.0043, 0.0561, 0.7332]], "relaxed_in": "r²SCAN+rVV10", "starting_structure": "a measured one from the Crystallography Open Database"}, "values": {"band_gap_eV": 4.68, "gap_type": "indirect, but nearly direct", "valence_top_at": "zone-boundary point k = (0, 0.5, −0.5)", "conduction_bottom_at": "zone-boundary point k = (0, 0.5, 0)", "least_direct_gap_eV": 4.69, "least_direct_gap_at": "zone-boundary point k = (0, 0.5, 0)", "band_gap_with_spin_orbit_eV": 4.68}, "ground_state": {"method": "r²SCAN+rVV10", "program": "dft", "energy_above_hull_meV_per_atom": 171, "band_gap_eV": 3.73, "magnetic_order": "none"}, "notes_on_the_results": {"notes": ["At their nearest, the two edges' k-points lie 0.28 Å⁻¹ apart.", "Spin–orbit coupling doesn't change the gap in r²SCAN on this structure, and so is taken not to change HSE06's.", "The remaining notes are on the crystal's structure and ground state.", "Its volume ends 7% smaller than in the measured structure from which it began. The calculation leaves out thermal and zero-point expansion."]}, "run_times": {"this_property": ["HSE06 single point with band energies (72 atoms, 12 k-points, bands at 6 k-points): 39 s on 32 vCPUs (Intel Xeon).", "r²SCAN single point, 2 runs (72 atoms): 14 s (18 k-points) and 29 s (80 k-points) on 16 vCPUs (Intel Xeon).", "r²SCAN single point with band energies, 2 runs (72 atoms, 18 k-points): 20 s (bands at 45 k-points) and 64 s (bands at 103 k-points) on 16 vCPUs (Intel Xeon).", "r²SCAN+SOC single point with band energies (72 atoms, 18 k-points, with a search for the band edges over many further k-points): 37 s on 16 vCPUs (Intel Xeon).", "Together these used 65 vCPU-minutes.", "Of these, the runs added for a study of the band edges with spin–orbit coupling (methods run: r²SCAN, r²SCAN+SOC) used 44 vCPU-minutes.", "A calculation may also rest on runs that weren't added for it."]}}